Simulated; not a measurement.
{"formula": "BaSb2", "space_group": "P2_1/m", "property": "optical response and colour of a metal", "method": {"name": "r²SCAN+rVV10", "program": "dft", "known_error": "In our tests on 21 metals, its reflectance near 633 nm missed the measured one by 4 percentage points in the median, but by 19 to 28 in copper, TiN and AuAl₂, and in an earlier test by 38 in VN."}, "notes": ["The spectrum is that of independent particles, without local fields or spin–orbit coupling. The free electrons' damping isn't calculated, but taken as 0.1 eV. The transitions between bands are smeared by 0.1 eV, and their lifetimes, which would smooth peaks and dips, are left out.", "A reflectance is a flat surface's at normal incidence, and the colour is that of its mirror reflection in daylight. They and ε are means over polarisations. The film is free-standing and has that mean ε, and the sunlight is AM1.5G. The sphere is far smaller than the wavelength, and a value for a range is a mean over photon energy. The dip is the lowest clear local minimum from 390 to 750 nm, and its place is only rough."], "caution": "The crystal's structure or ground state is in some doubt; see the notes after the results.", "values": {"unscreened_plasma_energy_of_free_electrons_eV": null, "polarisation_of_plasmon_and_onset": "none, as they are those of the mean ε", "lowest_plasmon_eV": null, "interband_onset_eV": null, "reflectance_percent": {"450 nm": 44, "550 nm": 41, "633 nm": 41, "650 nm": 40}, "permittivity_at_633_nm": {"ε1": 11, "ε2": 12}, "dip_in_reflectance": {"wavelength_nm": 650, "reflectance_percent": 40}, "interband_ε2": {"0.5 eV": 7.3, "0.75 eV": 6.4, "1 eV": 6.6, "1.25 eV": 14, "1.5 eV": 14, "2 eV": 13, "3 eV": 16, "5 eV": 8.1}, "colour_CIELAB": {"L*": 71, "a*": 1, "b*": -3, "C*": 3}, "sunlight_absorbed_by_an_opaque_piece_percent": 58, "daylight_through_a_10_nm_film_percent": 31, "width_of_hyperbolic_range_eV": 0.0, "absorption_of_a_small_sphere_in_water_um2_per_um3": {"400 to 700 nm": 11, "700 to 1350 nm": 3.3}, "mean_interband_ε2_from_800_to_2500_nm": 9.7}, "structure": {"cell": {"a": 11.649, "b": 4.386, "c": 12.634, "beta": 100.28}, "sites": [["Ba", "2e", 0.0537, 0.25, 0.2675], ["Ba", "2e", 0.3838, 0.25, 0.5978], ["Ba", "2e", 0.7178, 0.25, 0.9358], ["Sb", "2e", 0.0532, 0.25, 0.9497], ["Sb", "2e", 0.071, 0.25, 0.5501], ["Sb", "2e", 0.4033, 0.25, 0.8796], ["Sb", "2e", 0.3911, 0.25, 0.2799], ["Sb", "2e", 0.7165, 0.25, 0.6207], ["Sb", "2e", 0.7398, 0.25, 0.219]], "relaxed_in": "r²SCAN+rVV10", "starting_structure": "a measured one from the Crystallography Open Database"}, "ground_state": {"method": "r²SCAN+rVV10", "program": "dft", "energy_above_hull_meV_per_atom": 0, "magnetic_order": "none"}, "notes_on_the_results": {"notes": ["In this method it is a semimetal, whose few free carriers depend on how the Fermi level is smeared. Their plasma energy comes out about 0.8 eV (1.1 along b, 0.8 at 46° from a and 0.6 at 36° from c), which is too rough to count as a value, and the plasmon gets none either.", "Up to 8 eV, the mean ε₂ of the transitions between bands has local peaks of 15 at 1.4 eV and 17 at 2.9 eV. It is already over 1 at 0.3 eV, the lowest energy that is looked at, so no onset is given.", "At 633 nm, by axis, ε is 8.2 + 10i at 15° from a, 11 + 19i along b and 14 + 7.9i at 25° from c. Depending on the polarisation, the reflectance runs from 36 to 48%, a contrast of 12 points.", "The absorption of a small sphere of it in water has no strong, clear peak between 0.5 and 5 eV, but rises to 66 μm² per μm³ by 5 eV. The sphere's plasmon needs ε₁ near −3.5 and a small ε₂.", "From 3.08 eV to 4.79 eV, ε₁ is negative for one polarisation and positive for another. But to count as hyperbolic it has to be larger in size than ε₂ in both, and no such range is 0.05 eV wide. Within that stretch it comes nearest at 3.60 eV, where ε is −5.9 + 16i along b and 3.8 + 10i along c.", "The remaining notes are on the crystal's structure and ground state.", "Learned potentials relaxed some other structures of this formula and put them higher, and DFT didn't calculate them, so one may still be lower.", "The ground state's bands, in r²SCAN+rVV10, touch or overlap only slightly, and that functional can close a real gap."]}, "run_times": {"this_property": ["r²SCAN+rVV10 single point with independent-particle optics (18 atoms, 100 k-points, 198 empty bands): 98 min on 16 vCPUs (AMD EPYC)."]}}